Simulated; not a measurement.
{"formula": "Gd2CCl2", "space_group": "P-3m1", "property": "band gap and magnetic moments under pressure", "method": {"name": "r²SCAN+rVV10, from cells of slightly less and more volume with the shape and atoms relaxed, at 0 K", "program": "dft", "known_error": "In our tests of r²SCAN on nine mostly stiff crystals without moments, the gap's dE/d ln V was on average 1.0 eV from the measured one and its dE/dP 7 meV per GPa, though a soft crystal's error per GPa can be many times that, and those tests say nothing of a magnet's slopes."}, "notes": ["Its molecules, chains or layers are only weakly bound to one another, so the modulus, and any slope per GPa, is rough.", "The remaining notes are on the crystal's structure and ground state.", "r²SCAN+rVV10 can choose the wrong magnetic order, or give one to a crystal that really has none."], "caution": "The crystal's structure or ground state is in some doubt; see the notes after the results.", "values": {"gap_slope_with_pressure_meV_per_GPa": -42.7, "gap_slope_with_log_volume_eV": 1.39, "least_direct_gap_slope_with_log_volume_eV": 1.16, "log_moment_slope_with_log_volume": 0.01, "hydrostatic_bulk_modulus_GPa": 32.7}, "structure": {"cell": {"a": 3.751, "c": 9.214}, "sites": [["Gd", "2d", "1/3", "2/3", 0.1486], ["C", "1a", 0, 0, 0], ["Cl", "2d", "1/3", "2/3", 0.6617]], "relaxed_in": "r²SCAN+rVV10", "starting_structure": "a measured one from the Crystallography Open Database"}, "ground_state": {"method": "r²SCAN+rVV10", "program": "dft", "energy_above_hull_meV_per_atom": 13, "band_gap_eV": 1.0, "magnetic_order": "antiferromagnetic", "kind_of_order_is_decided_in_this_method": false}, "notes_on_the_results": {"notes": ["With 2% less and more volume (steps of 0.02 in ln V), and the shape and atoms relaxed, in the same magnetic order, the pressure changes by +0.75 and −0.56 GPa, which is a bulk modulus of 32.7 GPa. Each 1% of volume changes a by 0.14% and c by 0.72%.", "The r²SCAN+rVV10 gap changes by −28 meV when squeezed and by +27 meV when stretched, so dE/d ln V is 1.39 eV and dE/dP is −42.7 meV per GPa.", "The least direct gap changes by −23 meV when squeezed and by +23 meV when stretched, so its dE/d ln V is 1.16 eV and its dE/dP is −35.4 meV per GPa.", "The integral of the spin density's size, which is 2.87 μB per atom, changes by −0.02% when squeezed and by +0.02% when stretched, so d ln m/d ln V is 0.01.", "The remaining notes are on the crystal's structure and ground state.", "The magnetic order is undecided, since the lowest states are too close to rank with confidence.", "The gap depends on the order: in r²SCAN+rVV10 and on the same k-points, another state, with a net moment of 14.0 μB per formula unit, has a gap that is 0.40 eV narrower.", "At its size, the gap in r²SCAN+rVV10 is typically 20 to 40% too narrow, by our tests, and can be under half the real one."]}, "run_times": {"this_property": ["r²SCAN+rVV10 relaxation in a fixed cell, 9 runs (10 atoms, 168 k-points, spin-polarised): from 15 s (2 steps) to 32 s (4 steps) on 16 vCPUs (AMD EPYC), summing to 3.1 min.", "r²SCAN+rVV10 single point with band energies, 3 runs (10 atoms, 168 k-points, spin-polarised): from 12 s to 17 s (both of those: bands at 56 k-points) on 16 vCPUs (AMD EPYC), summing to 45 s.", "Together these used 62 vCPU-minutes."]}}